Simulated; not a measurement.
{"formula": "SrBiCuOSe2", "space_group": "P2_1/m", "property": "dielectric response", "method": {"name": "r²SCAN perturbation theory, at 0 K", "program": "dft", "known_error": "In our tests of r²SCAN on salts of Pb or Bi, without spin–orbit coupling, the static permittivity was typically 17% from the measured one and up to 68% (12 crystals), and no electronic permittivity under 10 was compared with a measurement."}, "notes": ["Our six compounds of Cu had electronic permittivities 15 to 38% too high.", "The indices and the reflectance, at normal incidence, hold well below the gap and above the vibrations, and the polarisability is by Clausius and Mossotti's relation. A single permittivity is a mean over directions, and the single index and the reflectance follow from the mean electronic permittivity. The principal indices are listed lowest first, and the birefringence is their spread.", "Tensors have x along a and y in the plane of a and b, and a Born tensor is that of the atom at its site's listed position, with a row for each direction of the field. An element's sites are numbered in the structure's order.", "The listed frequencies are harmonic, at Γ and transverse, with each degenerate set given once. Stability away from Γ wasn't calculated.", "The remaining notes are on the crystal's structure and ground state.", "r²SCAN puts Cu's and Ag's filled d levels too high, so such a compound's gap is typically 0.6 to 1.1 eV too narrow, and can close.", "With spin–orbit coupling a gap in r²SCAN is usually too narrow, so it needn't be nearer the real one than the gap without."], "caution": "Some of these results are doubtful; see the notes after them.", "structure": {"cell": {"a": 7.664, "b": 4.055, "c": 9.259, "beta": 113.89}, "sites": [["Sr", "2e", 0.1496, 0.25, 0.4122], ["Bi", "2e", 0.6108, 0.25, 0.2031], ["Cu", "2e", 0.8705, 0.25, 0.9679], ["O", "2e", 0.8295, 0.25, 0.4267], ["Se", "2e", 0.131, 0.25, 0.8724], ["Se", "2e", 0.5878, 0.25, 0.71]], "relaxed_in": "r²SCAN", "starting_structure": "a calculated one from the Open Quantum Materials Database"}, "values": {"static_permittivity": 28.7, "electronic_permittivity": 9.1, "ionic_permittivity": 19.6, "refractive_index": 3.02, "principal_refractive_indices": [2.393, 3.226, 3.343], "birefringence": 0.95, "reflectance_below_the_gap": 0.252, "electronic_polarisability_Å3_per_formula_unit": 22.9, "static_permittivity_tensor": [[22.9, 0, -3.0], [0, 50.3, 0], [-3.0, 0, 12.9]], "electronic_permittivity_tensor": [[10.1, 0, -1.15], [0, 11.2, 0], [-1.15, 0, 6.03]], "born_charges_e": [{"site": "Sr", "mean": 3.05, "tensor": [[3.02, 0, -0.27], [0, 2.79, 0], [0.13, 0, 3.35]]}, {"site": "Bi", "mean": 4.5, "tensor": [[4.65, 0, -0.83], [0, 6.19, 0], [-0.45, 0, 2.67]]}, {"site": "Cu", "mean": 1.01, "tensor": [[1.07, 0, -0.03], [0, 1.28, 0], [-0.01, 0, 0.68]]}, {"site": "O", "mean": -2.73, "tensor": [[-2.31, 0, 0.03], [0, -2.3, 0], [-0.56, 0, -3.57]]}, {"site": "Se1", "mean": -2.85, "tensor": [[-3.06, 0, 0.29], [0, -3.87, 0], [0.48, 0, -1.61]]}, {"site": "Se2", "mean": -2.99, "tensor": [[-3.36, 0, 0.81], [0, -4.09, 0], [0.41, 0, -1.52]]}], "infrared_active_frequencies_cm-1": [53, 70, 79, 80, 101, 101, 112, 134, 140, 141, 151, 172, 297, 319, 528], "permittivity_that_each_adds": [5.21, 0.57, 1.63, 0.57, 1.33, 5.66, 0.55, 0.75, 0.01, 1.11, 0.72, 0.13, 0.52, 0.45, 0.39], "other_optical_frequencies_cm-1": [42, 46, 61, 70, 83, 89, 105, 114, 122, 122, 138, 145, 154, 166, 180, 300, 315, 569], "highest_polar_longitudinal_frequency_cm-1": 580}, "ground_state": {"method": "r²SCAN", "program": "dft", "energy_above_hull_meV_per_atom": 3, "magnetic_order": "none"}, "notes_on_the_results": {"notes": ["The k-mesh may be coarse for the vibrations. It wasn't refined further, since a small error in their forces would change the static permittivity by under 4%.", "The least direct gap is only 1.36 eV in r²SCAN, whose gaps are usually too narrow, and spin–orbit coupling is left out, so the electronic permittivity and the figures that follow from it may be far off.", "Of the 19.6 that the ions add to the mean permittivity, 5.66 comes from the vibration at 101 cm⁻¹ (kinetic energy 58% Se, 24% Sr and 17% Cu), 5.21 from that at 53 cm⁻¹ (44% Cu, 37% Bi and 19% Se) and 1.63 from that at 79 cm⁻¹ (52% Sr, 21% Cu and 19% Bi). The polar vibrations' mean frequency, weighted by what each adds and taken over inverse squares, is 78 cm⁻¹.", "The lowest optical vibration's kinetic energy is 48% Bi, 34% Se and 13% Sr, and the highest one's 95% O.", "The structure's symmetry forbids piezoelectricity."]}, "run_times": {"this_property": ["r²SCAN DFPT Γ-point phonons, permittivity and Born charges with their ground state (12 atoms, 96 k-points, 300-point k-mesh for the density and further k-points of its own for the field's response): 2.5 min on 16 vCPUs (AMD EPYC)."]}}